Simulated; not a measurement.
{"formula": "Bi6ZrO12", "space_group": "R-3", "property": "surface energy and work function", "of": {"face": "(1 0 -1 1)", "terminations": ["O, with Bi at 0.11 Å beneath it as cut", "BiO, with O at 0.20 Å beneath it as cut"]}, "method": {"name": "r²SCAN on a slab", "program": "dft", "known_error": "In our r²SCAN tests on four faces of Fe and Ni, work functions were 0.25 to 1.0 eV too low, and Fe's mean surface energy matched measurement; other magnets' are untested."}, "notes": ["The slab was started in the crystal's magnetic order, and no other was tried at the face.", "The surface stress is rough: in our test on one face of a metal, it went from 0.8 to 1.9 N/m with the mesh and the thickness.", "The cut breaks 11.2 Bi–O (2.16 to 2.66 Å) bonds per nm², besides 9.0 Bi–O (2.71 to 2.74 Å) contacts, for the two new faces together.", "The slab's two sides differ, so its energy and stress are their means, and any pair of numbers is in the order of the terminations.", "The slab is bare and stoichiometric. A learned potential (PET-OMat) chose its cut and starting positions, from which r²SCAN relaxed it, with its middle held. A reconstruction may have been missed, and no other thickness was tried.", "The values leave out spin–orbit coupling.", "The remaining notes are on the crystal's structure and ground state.", "Without a U, r²SCAN can turn an insulating oxide or halide with moments into a metal.", "r²SCAN can give a metal moments that are too large, or that the real one lacks, and can choose the wrong order."], "caution": "Some of these results are doubtful; see the notes after them.", "structure": {"cell": {"a": 10.237, "c": 9.611}, "sites": [["Bi", "18f", 0.0451, 0.2464, 0.6649], ["Zr", "3a", 0, 0, 0], ["O", "18f", 0.0395, 0.1898, 0.8827], ["O", "18f", 0.0378, 0.2056, 0.3824]], "relaxed_in": "r²SCAN", "starting_structure": "a calculated one from the Alexandria database", "slab": {"atoms": 38, "thickness_A": 13.0, "surface_cell": {"a": 6.72, "b": 6.72, "gamma": 99.2}}}, "values": {"mean_surface_energy_J_per_m2": 0.34, "work_function_eV": [5.08, 5.1], "mean_tensile_surface_stress_averaged_over_directions_N_per_m": 0.3, "outer_atoms_move_out_from_slab_middle_A": [{"O": -0.4}, {"O": -1.32, "Bi": -0.19}]}, "ground_state": {"method": "r²SCAN", "program": "dft", "energy_above_hull_meV_per_atom": 91, "magnetic_order": "ferromagnetic", "kind_of_order_is_decided_in_this_method": false}, "notes_on_the_results": {"notes": ["Relaxing forms new Bi–O bonds of 2.05 Å in place of severed ones.", "It moves O atoms by up to 1.5 Å, so the values are of a face that has rearranged, and may no longer end as it was cut.", "Relaxed in a learned potential, the crystal itself gains a little by distorting, which may have lowered this surface energy by up to 0.03 J/m².", "The atoms of so soft a crystal can stay where the learned potential left them, with forces under the limit, so the outer atoms' moves are unsure.", "Another cut of this face, which the learned potential puts about as low or lower, wasn't calculated to the end or failed a check.", "The remaining notes are on the crystal's structure and ground state.", "The magnetic order is undecided, since the lowest states are too close to rank with confidence.", "The ground state's Fermi level lies about 0.3 eV below a gap of about 3.1 eV, with 2 holes between them for every 19 atoms.", "By the formula's charges, its Bi has a partly filled s shell, so in the real crystal those ions may split into two valences, and have no moments. In our tests the lowest forms of BaBiO₃, SrBiO₃ and BiO₂ had two Bi sites and no moments."]}, "run_times": {"this_property": ["The learned potential PET-OMat, first guess at the structure, which DFT may not use (19 atoms): 10 s on 4 vCPUs (Intel Xeon).", "The learned potential PET-OMat, screening and relaxations of candidate slabs, 6 runs: from 10 s (at most 96 atoms) to 7.3 min (at most 96 atoms, 12 faces) on 16 vCPUs, summing to 18 min.", "r²SCAN relaxation in a fixed cell, 8 runs (spin-polarised, cell with vacuum): from 5.0 min (38 atoms, 36 k-points, 10 steps) to 38 min (114 atoms, 12 k-points, 15 steps) on 16 vCPUs, summing to 1.9 h.", "r²SCAN single point, 11 runs: from 68 s (19 atoms, 810 k-points) to 20 min (114 atoms, 24 k-points, spin-polarised, cell with vacuum) on 16 vCPUs, summing to 57 min.", "r²SCAN single point with band energies, 2 runs (cell with vacuum): 2.5 min (38 atoms, 81 k-points, bands at 20 k-points) and 9.3 min (114 atoms, 24 k-points, bands at 14 k-points) on 16 vCPUs (Intel Xeon).", "Together these used 54 vCPU-hours.", "These runs were for 6 cuts of its faces together."]}}